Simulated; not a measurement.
{"step": "Si–H → H in one of that atom's back bonds", "site": "a dangling bond on Si, backed by two Si and one Ge (a centre of the Pb family)", "place": "0.9 Å into the Si₀.₅Ge₀.₅ from interface 1, strained Si₀.₅Ge₀.₅(001) under SiO₂", "stack": "SiO₂ on strained Si₀.₅Ge₀.₅(001)", "series": ["the step X–H → H in one of that atom's back bonds (X is the site's own atom), at the dangling bonds in a stack of SiO₂ on strained Si₀.₅Ge₀.₅(001)", "X–H → H in one of that atom's back bonds (X is the site's own atom), at the dangling bond that H106 leaves in a stack of SiO₂ on Si(001) (model 3), and in stacks of the same bonding, by the channel's share of Ge"], "model": "The clean cell has 208 atoms and is 10.9 × 10.9 Å in the plane. It repeats 18 Å of Si₀.₅Ge₀.₅ and 12 Å of amorphous SiO₂, with no vacuum. In the plane the Si₀.₅Ge₀.₅ has r²SCAN's lattice constant of Si (a = 5.444 Å). The alloy is ordered, but its atoms that bond to the film's anions are all Si, and so are those that bear H. Its band edges are those of a 16-atom cell, which in r²SCAN lay within 0.06 eV (about 10% of the gap) of the mean of six random 64-atom ones. The film is one small, fully bonded network of about 2.2 g/cm³, which stands in for the glass. The channel's atoms with one, two and three bonds to O number 2, 5 and 2 at interface 1, and 2, 5 and 0 at interface 2. The cell has the bonds of a model of SiO₂ on Si(001). That is one of 48 networks that were annealed by switching bonds under a model of springs, with six H atoms on chosen sorts of site. The learned potential PET-MAD relaxed the lowest, and r²SCAN chose among eight for a low energy, a clean gap, a small field in the channel and a usual density. The cell was aged until 47 anneals and pushes with PET-MAD proposed nothing that r²SCAN put 0.01 eV lower. r²SCAN then relaxed its atoms and its period. A real interface has many local structures, and this is only one. The disorder of so small a cell leaves a built-in field of about 0.5 V/nm in the film, in HSE06, which shifts its levels with depth.", "method": "Plane-wave PAW DFT in our DFT code, with waves that fade out about a cutoff of 510 eV and end at 561, the one k-point (¼, ¼, ¼) and 0.01 eV of Gaussian smearing. A model of springs sketched routes for this step, with its possible partners and the sides from which they meet. PET-MAD and another learned potential followed those, and proposed 4 routes. The meta-GGA r²SCAN took a single point at each one's top, and relaxed the ends of each, with all atoms free in a fixed lattice. It ran a climbing-image nudged elastic band of five inner images on 1 of them. The screened hybrid HSE06 then relaxed that route's ends and band again. The values in the double range-separated hybrid HISS are single points on HSE06's structures. The values in the GGA RPBE are single points on r²SCAN's structures. The periodic images of each stage's fitted dipole are removed by this study's own model of layered dielectrics. Every functional's start, top and end were solved with a search for lower electronic states. This is one step at one site of one model, and another mechanism can be lower. The energies have no vibrations, tunnelling or temperature.", "known_errors": "Against 10 measured activation energies of H₂'s reaction with dangling bonds and of the H's loss, with zero-point terms, HSE06 was 0.35 eV off on average (16% of their size). That missed our marks, but beat predicting no change between like cases. The others' mean misses were: HISS 0.36 eV (17%), r²SCAN 0.39 eV (18%). At the Si and Ge of a channel, its barriers counted from H₂ in the gas were on average 0.33 eV too low (21%), and its energies to free an H atom 0.48 eV too high (18%). Some of the measured barriers count from H₂ dissolved in the oxide, which could move that first error by 0.1 eV (6%) either way. Those are all in Si, SiGe, SiC or SiO₂, and no other material's, passivant's or step's energy was checked. In 162 cases drawn at random, a wider search from another seed found a top over 0.1 eV lower in r²SCAN for 11, by up to 1.05 eV (65% of its barrier). In 124 cases, VASP's r²SCAN barrier on the same structures differed by 0.01 eV on average (0.9%).", "conventions": "The reaction energy is the end's less the start's. Each is this route's own local minimum, with the reactants or the products side by side, and their lowest form can lie well under it. Atoms keep their numbers in the clean stack, but for added ones and the site's own H, which follow those, and z runs across the layers. Each near atom is given in one periodic image, so a bond may cross the cell's edge. An IAO charge is an atom's charge in our DFT code's intrinsic atomic orbitals.", "bonds_in_HSE06": {"broken": ["Si100–Si105"], "formed": ["Si105–H209"]}, "barrier_eV": {"HSE06": 1.75, "HISS": 1.95, "r²SCAN": 1.69, "RPBE": 1.58}, "reverse_barrier_eV": {"HSE06": 0.1, "HISS": 0.15, "r²SCAN": 0.07, "RPBE": 0.03}, "reaction_energy_eV": {"HSE06": 1.65, "HISS": 1.8, "r²SCAN": 1.62, "RPBE": 1.55}, "agreement_of_the_functionals": {"spread_of_the_barrier": "0.37 eV, or 21% of HSE06's barrier", "all_give_the_reaction_energy_one_sign": true}, "paths": {"HSE06": {"distance_along_it_angstrom": [0.0, 0.52, 1.1, 1.59, 2.13, 2.7, 3.2], "uncorrected_energy_eV": [0.0, 0.09, 0.5, 1.28, 1.75, 1.68, 1.65], "lengths_angstrom": {"Si100–Si105": [2.3, 2.28, 2.26, 2.37, 2.67, 2.88, 2.89], "Si105–H209": [3.14, 2.95, 2.52, 2.06, 1.7, 1.57, 1.55]}}, "r²SCAN": {"distance_along_it_angstrom": [0.0, 0.5, 1.11, 1.64, 2.2, 2.71, 3.2], "uncorrected_energy_eV": [0.0, 0.07, 0.48, 1.27, 1.69, 1.65, 1.62], "lengths_angstrom": {"Si100–Si105": [2.3, 2.29, 2.26, 2.38, 2.7, 2.87, 2.91], "Si105–H209": [3.15, 2.98, 2.53, 2.04, 1.69, 1.57, 1.55]}}}, "hydrogen's_vibrations_in_r²SCAN": {"moving_atoms_with_all_others_held": ["H209"], "harmonic_modes_per_cm": {"start": [584, 614, 2144], "top": [433, 1035, 1850], "end": [440, 1115, 1920]}, "note": "The top's unstable mode needs atoms that are held here, so it isn't among these, and the top's zero-point term keeps a mode too many.", "zero_point_energy_to_add_eV": {"barrier": {"H": -0.002, "D": -0.001}, "reverse_barrier": {"H": -0.01, "D": -0.007}, "reaction_energy": {"H": 0.008, "D": 0.006}}}, "rates": {"about": "Estimates as (kT/h) exp(−barrier/kT), with any zero-point term above, and with no entropy or tunnelling. They are for atoms that already lie as at that end, so the supply of a reactant isn't in them. A barrier under 0.15 eV has none, nor has a path with no top between its ends, or an end that is held or that lies over a dip. The isotope ratio is from the harmonic partition functions of the modes above. An error of 0.1 eV is a factor of 18 at 125 °C, and of 6 at 400 °C.", "forward at 125 °C": {"log10_per_second": {"HSE06": -9.2, "HISS": -11.7, "r²SCAN": -8.4, "RPBE": -7.1}, "spread_in_decades": 4.6, "rate_over_that_with_D_for_every_moving_H": 1.0}, "forward at 400 °C": {"log10_per_second": {"HSE06": 0.1, "HISS": -1.4, "r²SCAN": 0.5, "RPBE": 1.3}, "spread_in_decades": 2.7, "rate_over_that_with_D_for_every_moving_H": 1.0}}, "electrons_in_HSE06": {"gap of Si₀.₅Ge₀.₅, eV": 0.74, "start": {"iao_charges": {"H209": -0.06, "Si100": 0.06, "Si105": 1.06}}, "top": {"iao_charges": {"H209": -0.06, "Si100": -0.05, "Si105": 1.14}}, "end": {"iao_charges": {"H209": -0.13, "Si100": 0.02, "Si105": 1.22}}}, "ends_in_HSE06": {"start": [{"atom": "H209", "bonds_angstrom": {"Si100": 1.488}}, {"atom": "Si100", "bonds_angstrom": {"H209": 1.488, "Si105": 2.301, "Si92": 2.318, "Ge93": 2.396}, "bond_angles_degrees": [99.9, 107.7, 110.2, 111.1, 112.3, 115.0]}, {"atom": "Si105", "bonds_angstrom": {"O200": 1.645, "O174": 1.652, "Si100": 2.301, "Ge103": 2.39}, "bond_angles_degrees": [101.3, 101.8, 104.9, 110.1, 116.5, 123.1]}], "end": [{"atom": "H209", "bonds_angstrom": {"Si105": 1.551, "Si100": 1.679}, "bond_angles_degrees": [126.9]}, {"atom": "Si100", "bonds_angstrom": {"H209": 1.679, "Si92": 2.375, "Ge93": 2.437}, "bond_angles_degrees": [78.5, 101.6, 104.5]}, {"atom": "Si105", "bonds_angstrom": {"H209": 1.551, "O174": 1.629, "O200": 1.632, "Ge103": 2.363}, "bond_angles_degrees": [99.2, 103.1, 106.4, 107.0, 114.0, 124.0]}]}, "near_atoms_in_HSE06_angstrom": {"start": {"H209": [-0.73, 1.27, -0.67], "Si100": [0.19, 0.32, -1.35], "Si105": [1.55, -0.72, 0.19], "O174": [2.14, 0.58, 1.02], "O200": [0.98, -1.74, 1.34], "Si92": [-0.99, -1.11, -2.75], "Si135": [1.86, 1.14, 2.52], "O190": [-2.69, -2.07, -0.01], "Si117": [0.79, -1.6, 2.95], "Ge93": [1.82, 1.61, -2.54], "O206": [1.16, -0.07, 3.35], "Si99": [-1.96, -2.7, -1.33], "O172": [0.87, 2.41, 2.58], "O208": [-0.72, -3.64, -0.82], "Ge103": [3.15, -2.09, -0.93], "O107": [-2.72, 2.49, -2.12], "O197": [-3.47, 2.85, 0.34], "O108": [-1.5, 4.27, -1.02], "Si83": [-2.33, 0.17, -4.16], "Si97": [-3.0, 3.62, -1.0], "Ge82": [0.38, 3.01, -3.89], "Si89": [-3.75, 1.45, -2.85], "Si125": [4.23, -3.25, 0.95], "O201": [3.97, -2.95, 2.54]}, "top, those over 0.1 Å from the start": {"H209": [0.0, 0.0, 0.0], "Si100": [-0.16, 0.69, -1.39], "Ge93": [1.83, 1.57, -2.44]}, "end, those over 0.1 Å from the start": {"H209": [0.28, -0.61, -0.45], "Si100": [-0.22, 0.74, -1.3], "Si105": [1.65, -0.82, 0.25], "O174": [2.02, 0.61, 0.96], "O200": [1.18, -1.83, 1.44], "Si92": [-0.96, -1.0, -2.73], "Si117": [0.87, -1.6, 3.02], "Ge93": [1.78, 1.52, -2.46]}}, "other_routes_in_r²SCAN": ["Its end relaxed to the start's bonds, or most of the way.", "Its end relaxed to the start's bonds, or most of the way."], "run_times": ["r²SCAN relaxation in our DFT code (208 atoms): 57 s on 16 vCPUs (AMD EPYC).", "r²SCAN single point with a search for lower states in our DFT code, 4 runs (208 atoms): 113 to 392 s each on 16 vCPUs (AMD EPYC, Intel Xeon).", "sketches of the reaction's routes from a model of springs: 4 s on 2 vCPUs (AMD EPYC).", "searches for saddles and their ends with a learned potential, and not DFT (208 atoms): 15 s on one shared H100.", "r²SCAN single point in our DFT code, 4 runs (208 atoms): 31 to 78 s each on 16 vCPUs (AMD EPYC, AMD EPYC 9755, Intel Xeon).", "r²SCAN relaxation of a reaction's end in our DFT code, 8 runs (208 atoms): 55 to 269 s each on 16 vCPUs (AMD EPYC, AMD EPYC 9755, Intel Xeon).", "search of the reaction's routes with the learned potential PET-MAD (208 atoms): 694 s on 16 vCPUs (Intel Xeon).", "r²SCAN elastic band in our DFT code (208 atoms): 779 s on 16 vCPUs (AMD EPYC 9755).", "HSE06 relaxation in our DFT code (208 atoms): 292 s on 16 vCPUs (AMD EPYC).", "HSE06 single point with a search for lower states in our DFT code (208 atoms): 31 s on one H200.", "HSE06 relaxation of a reaction's end in our DFT code, 2 runs (208 atoms): 174 to 259 s each on 16 vCPUs (AMD EPYC).", "HSE06 elastic band in our DFT code (208 atoms): 1,359 s on 32 vCPUs (AMD EPYC).", "HSE06 single point with a search for lower states in our DFT code, 3 runs (208 atoms): 594 to 1,201 s each on 32 vCPUs (AMD EPYC, Intel Xeon).", "HISS single point with a search for lower states in our DFT code, 3 runs (208 atoms): 526 to 960 s each on 32 vCPUs (AMD EPYC, Intel Xeon).", "HISS single point with a search for lower states in our DFT code (208 atoms): 64 s on one H100.", "RPBE single point with a search for lower states in our DFT code, 4 runs (208 atoms): 84 to 220 s each on 16 vCPUs (AMD EPYC, Intel Xeon).", "r²SCAN displacements of hydrogen in our DFT code, 3 runs (208 atoms): 210 to 450 s each on 16 vCPUs (AMD EPYC, Intel Xeon)."]}